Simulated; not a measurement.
{"property": "core-level binding energies and their shifts (XPS)", "surface": "amorphous SiO₂ with 4.1 OH per nm²", "species": "What this step leaves on the surface.", "step": "Co-reactant's ligand exchange, on amorphous SiO₂ with 4.1 OH per nm²: first SiHCl₃ binds at O–H and loses Cl as HCl; and in this step H₂O replaces the grafted group's Cl with OH, releasing HCl", "equation": "O–SiHCl₂* + H₂O → O–SiHCl(OH)* + HCl", "notation": "A star marks what is bound to the surface. The atoms before a grafted atom count the surface's hydrogens that its ligands have taken, and it may be bonded to more.", "molecules": ["SiHCl₃, trichlorosilane (TCS)", "H₂O, water", "HCl, hydrogen chloride"], "structure_from": "r²SCAN+rVV10 in our DFT code relaxed it, after a search with a learned potential. In that functional the step's energy is -0.31 eV, where a negative one is downhill. That doesn't show that the step occurs, and the product may have lower forms.", "series": ["Core levels after a step on several surfaces: first SiHCl₃ binds at X–H and loses Cl as HCl; and in this step H₂O replaces the grafted group's Cl with OH, releasing HCl, changing the surface", "Core levels after a step on amorphous SiO₂ with 4.1 OH per nm²: first SiHL₃ binds at O–H and loses L as HL; and in this step H₂O replaces the grafted group's L with OH, releasing HL, changing the ligand L", "Core levels after a step on amorphous SiO₂ with 4.1 OH per nm²: first a precursor of Si binds at O–H and loses Cl as HCl; and in this step H₂O replaces the grafted group's Cl with OH, releasing HCl, changing the rest of the precursor", "Core levels after a step on amorphous SiO₂ with 4.1 OH per nm²: H₂O replaces one Cl of grafted SiHCl₃, changing the number of ligands lost to the surface before"], "slab": "The slab was cut from a glass that the learned potential PET-MAD-S 1.6 quenched from the melt, and that r²SCAN+rVV10 relaxed to zero stress. Its lower part is held, and the cut bonds there are capped with H or OH. That potential chose which silanols to condense, and annealed the top, and r²SCAN+rVV10 then chose among several forms. Here its cell has 61 O, 30 Si, 13 H and Cl in all, on 1.45 nm², which makes 0.69 of the added species per nm². This is one patch of 1.5 nm² of one glass, whose sites differ from each other and from other patches'. It has strained small rings, and hollows about 5 Å deep. The clean face is metastable, as a rearranged form of a slab of 101 atoms lies about 1.6 eV lower in r²SCAN+rVV10.", "definition": "A binding energy is the energy that takes one electron out of that atom's core shell, with the other electrons relaxed and the nuclei held, as in the main line of an X-ray photoelectron spectrum (XPS). It counts from the clean face's vacuum level, with the substrate's own lines held where they are on the clean face, as spectra are aligned in practice. A measured spectrum counts from the sample's Fermi level, and so lies several eV lower, so it's the distances between the lines here, the substrate's included, that compare with one. A shift is this line less the other, so that a positive one is a higher binding energy. Its initial-state part is the change in the depth of the shell's Kohn–Sham level without a hole, and its final-state part is the rest, which is negative where the hole is better screened. Satellites, multiplets and vibrations are left out.", "method": "Plane-wave PAW DFT in VASP 6.6.1, in r²SCAN, HSE06 and PBEsol, all on that one structure, with a cutoff of 450 eV, real-space projectors, Gaussian smearing of 0.05 eV, the Γ point, and the Coulomb kernel cut off across the vacuum. The PAW files are O, Si_GW, H and Cl_GW. Each energy is the difference of two self-consistent total energies, with and without the hole (ΔSCF). The hole is spherical and has no spin, and the rest of the core is frozen. The runs have no spin. The electron leaves the slab. Our own classical correction turns the thin slab, with a hole in every cell, into a thick solid with one hole. It treats the hole as a charge in a layered dielectric (after Komsa and Pasquarello, Phys. Rev. Lett. 110, 095505, 2013), whose permittivity is the slab's own answer to a field in r²SCAN. With a hole the bands' fillings are held, with few or no empty bands, so VASP's warnings of too few bands and of their order are expected. The energy is minimised until a step gains under 3 meV, or for at most 16 steps (twice, if those still gain over 30), in PBEsol from the ground state's orbitals, and then in each other functional from the last one's. That aims at the state which grows out of the ground state, though where the hole pulls an empty level down, electrons can drift into it. Charges are Bader's, from critic2, and count the hole's own. They're only a rough guide to a shift, since a hole makes its atom's basin swell, and the border between two atoms of one element moves easily. So a species' gain of Bader electrons overstates what the hole draws from the slab, most of all where its atom is bonded to the surface. A bond here is a distance within about 0.4 Å of the sum of two covalent radii. For H that is 0.3 Å, so a line's fragment may be named without an H that bridges to the surface.", "scale": "The calculation gives only differences, so each functional is made to match one measured line of each element, which no shift depends on: Si 2p3/2 at 107.1 eV in SiH4 gas (our estimate from the 107.3 eV that Ozaki et al., 2016 give for Si 2p, which we take for the doublet's centre); Cl 2p3/2 at 207.39 eV in HCl gas (as given by Beach, 1985); O 1s at 539.9 eV in H2O gas (as given by Ozaki et al., 2016).", "known_errors": "Our lab check was on OH, water and small molecules on oxides, half of them on TiO₂. r²SCAN missed 14 measured shifts between two lines of one element in one sample by 0.30 eV on average, or 11% of their mean size (HSE06 by 0.31 eV and PBEsol by 0.29 eV), and by 1.1 at most, and had the right sign in 14 of the 14 of 0.2 eV or more. It missed 4 distances between lines of unlike elements by 0.34 eV on average, or 0.16% (HSE06 by 0.26 eV and PBEsol by 0.53 eV), and by 0.5 at most. That met our own marks. It had no case like this one, with such a species on this sort of substrate, so these values' errors may be larger. On the molecules by which we chose the PAW files, r²SCAN's shifts differed on average from those of all-electron PySCF, whose whole core relaxes, by 0.18 eV for Si (7%; 6 molecules; 0.11 eV in the final-state part alone), 0.09 eV for Cl (3%; 7 molecules; 0.03 eV in the final-state part alone) and 0.03 eV for O (2%; 8 molecules; 0.05 eV in the final-state part alone). In tests on a few insulators and semiconductors, a line moved by 0.03 eV on average and 0.16 at most with the holes twice as far apart, at the same coverage (21 holes, in PBEsol); by 0.03 eV on average and 0.10 at most with a thicker slab (9 holes, in PBEsol); by 0.01 eV on average and 0.08 at most with a finer k-mesh (15 holes, in PBEsol); by 0.03 eV on average and 0.13 at most with a cutoff of 600 eV and exact projectors (9 holes, in r²SCAN). Between our thin slabs of one compound, the distance of the substrate's own lines from each other varies by up to about 0.4 eV (0.7 in SrTiO₃). No shift of a surface species from a free molecule was checked against measurements, and such a one also has the error of the face's vacuum level. The lines are for this coverage, and include the field of the species in the other cells. In three PBEsol tests outside metals, a quarter of the coverage moved a line by 0.14 to 0.37 eV, or 14 to 27% of the species' change to the vacuum level. A line also depends on its structure: bonds 0.02 Å shorter moved one molecule's Hf 4f by 0.22 eV.", "substrate": {"about": "Its own lines are of a hole on one atom near the clean slab's middle, which is only 5 Å under its outermost atoms, moved by their initial-state shifts to the mean of that element's atoms there.", "binding_energy_eV": {"Si 2p3/2": {"r²SCAN": 108.86, "HSE06": 108.91, "PBEsol": 108.59}, "O 1s": {"r²SCAN": 538.2, "HSE06": 538.17, "PBEsol": 538.16}}, "standard_deviation_of_those_atoms'_levels_in_r²SCAN_eV": {"Si": 0.18, "O": 0.16}, "electronic_permittivity_in_the_slab's_middle_in_r²SCAN": 2.3, "change_of_the_vacuum_level_from_the_clean_face's_in_r²SCAN_eV": 0.18}, "lines": [{"line": "Si 2p3/2", "atom": "Si1", "which_is": "Si in ClH2OSi, bonded to H, O and Cl, and to O of the surface", "atoms_like_it_with_itself": 1, "bond_lengths_ang": {"H": [1.46], "O": [1.61], "Cl": [2.07], "surface O": [1.62]}, "height_over_the_clean_face's_outermost_heavy_atom_ang": 0.8, "binding_energy_eV": {"r²SCAN": 108.55, "HSE06": 108.6, "PBEsol": 108.35}, "shifts": [{"from": "the substrate's own line", "eV": {"r²SCAN": -0.31, "HSE06": -0.31, "PBEsol": -0.24}, "initial-state_part_in_r²SCAN_eV": -0.48, "final-state_part_in_r²SCAN_eV": 0.17}, {"from": "free SiHCl3's Si bonded to H and 3 Cl", "eV": {"r²SCAN": -1.0, "HSE06": -1.0, "PBEsol": -1.04}, "initial-state_part_in_r²SCAN_eV": -0.77, "final-state_part_in_r²SCAN_eV": -0.23}], "in_r²SCAN": {"bader_charge_without_and_with_the_hole_e": [3.01, 2.76], "species'_gain_of_bader_electrons_with_the_hole": 0.24, "correction_for_the_hole's_images_already_included_eV": 2.43}}, {"line": "Cl 2p3/2", "atom": "Cl2", "which_is": "Cl in ClH2OSi, bonded to Si", "atoms_like_it_with_itself": 1, "bond_lengths_ang": {"Si": [2.07]}, "hydrogen_bonds": ["accepted from O, 2.25 Å from the H"], "height_over_the_clean_face's_outermost_heavy_atom_ang": 0.3, "binding_energy_eV": {"r²SCAN": 205.97, "HSE06": 205.97, "PBEsol": 205.93}, "shifts": [{"from": "free SiHCl3's Cl bonded to Si", "eV": {"r²SCAN": -0.63, "HSE06": -0.63, "PBEsol": -0.66}, "initial-state_part_in_r²SCAN_eV": -0.05, "final-state_part_in_r²SCAN_eV": -0.58}], "in_r²SCAN": {"bader_charge_without_and_with_the_hole_e": [-0.75, 0.04], "species'_gain_of_bader_electrons_with_the_hole": 0.11, "correction_for_the_hole's_images_already_included_eV": 2.42}}, {"line": "O 1s", "atom": "O3", "which_is": "O in ClH2OSi, bonded to H and Si", "atoms_like_it_with_itself": 1, "bond_lengths_ang": {"H": [0.98], "Si": [1.61]}, "hydrogen_bonds": ["donated to O, 1.83 Å from the H"], "height_over_the_clean_face's_outermost_heavy_atom_ang": 1.0, "binding_energy_eV": {"r²SCAN": 538.26, "HSE06": 538.25, "PBEsol": 538.21}, "shifts": [{"from": "the substrate's own line", "eV": {"r²SCAN": 0.06, "HSE06": 0.08, "PBEsol": 0.05}, "initial-state_part_in_r²SCAN_eV": -0.38, "final-state_part_in_r²SCAN_eV": 0.44}, {"from": "free H2O's O bonded to 2 H", "eV": {"r²SCAN": -1.64, "HSE06": -1.65, "PBEsol": -1.69}, "initial-state_part_in_r²SCAN_eV": 0.47, "final-state_part_in_r²SCAN_eV": -2.11}], "in_r²SCAN": {"bader_charge_without_and_with_the_hole_e": [-1.51, -0.93], "species'_gain_of_bader_electrons_with_the_hole": 0.13, "correction_for_the_hole's_images_already_included_eV": 2.43}}, {"line": "O 1s", "atom": "O4", "which_is": "surface O bonded to Si, and to Si of the species", "atoms_like_it_with_itself": 1, "bond_lengths_ang": {"Si": [1.61], "species Si": [1.62]}, "height_over_the_clean_face's_outermost_heavy_atom_ang": -0.4, "binding_energy_eV": {"r²SCAN": 538.29, "HSE06": 538.27, "PBEsol": 538.27}, "shifts": [{"from": "the substrate's own line", "eV": {"r²SCAN": 0.08, "HSE06": 0.1, "PBEsol": 0.1}, "initial-state_part_in_r²SCAN_eV": -0.04, "final-state_part_in_r²SCAN_eV": 0.12}], "in_r²SCAN": {"bader_charge_without_and_with_the_hole_e": [-1.62, -0.9], "correction_for_the_hole's_images_already_included_eV": 2.32}}], "agreement_of_the_functionals": {"shifts_whose_sign_they_agree_on": 4, "shifts_whose_sign_they_disagree_on": 0, "other_shifts_within_0.1_eV_of_zero_in_one_or_more": 2, "their_mean_span": "0.04 eV, or 6% of the shifts' mean size"}, "clean_face's_top_atoms'_binding_energies_in_r²SCAN_eV": ["O bonded to H and Si, 0.0 Å deep: 537.80", "O bonded to H and Si, 0.4 Å deep: 538.92", "Si bonded to 4 O, 1.7 Å deep: 108.88", "O bonded to 2 Si, 2.8 Å deep: 538.15"], "structure": {"about": "In Å, with z along the outward normal. The atoms with lines are numbered, and the rest of the species and the slab's nearest atoms follow.", "cell_ang": [[12.048, 0.0, 0.0], [-0.184, 12.041, 0.0], [0.0, 0.0, 23.0]], "atoms": ["Si1 0.00 0.00 0.00", "Cl2 1.64 1.16 -0.49", "O3 -1.24 1.02 0.15", "O4 -0.21 -1.07 -1.20", "H 0.34 -0.72 1.23", "H -2.16 0.79 -0.06", "Si -1.07 -1.21 -2.56", "O -3.82 0.91 -0.84", "H -3.72 1.88 -1.01", "H 0.37 2.97 -0.91", "H -2.10 3.17 -1.04", "O -0.79 -2.71 -3.14", "O -0.65 -0.03 -3.58", "O -2.63 -0.98 -2.24", "Si -3.94 -0.01 -2.15", "O -3.01 3.31 -1.37", "O -0.33 3.61 -1.10"]}, "run_times": ["the ground state of a slab in VASP, in PBEsol and then r²SCAN and then HSE06, with its answer to a field (105 atoms): 1,278 s on 16 vCPUs (AMD EPYC).", "a core hole of a slab in VASP, in PBEsol and then r²SCAN and then HSE06, 4 runs (105 atoms): 415 to 617 s each on 16 vCPUs (AMD EPYC, Intel Xeon)."]}